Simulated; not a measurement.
{"formula": "SrCl2", "space_group": "Fm-3m", "property": "phonon spectrum", "method": {"name": "harmonic phonons by finite displacements in r²SCAN+rVV10", "program": "The DFT code for the forces and phonopy 4.13 for the interpolation, with our own scripts for the force constants and sums", "known_error": "In our tests of r²SCAN on insulators without moments, the highest optical frequency at Γ, without any longitudinal shift, was typically 1.3% from the measured one (91 crystals) and the entropy at 298 K 1.2% (62), with nine in ten within about 6 and 4%, but one soft polar mode was 30% too low."}, "notes": ["The force constants are from frozen waves at 11 distinct wavevectors, on a superlattice that is at least 24 Å across.", "The LO–TO splitting is from Born charges and ε∞ found by perturbation theory with r²SCAN.", "The optical frequencies at Γ are without the shift of the longitudinal modes.", "The sums over the modes are given whether or not the crystal survives to each temperature, and leave out anharmonicity and thermal expansion.", "An instability between the calculated wavevectors could be missed, as could a weak one to a uniform strain.", "The Debye temperature is that of a Debye spectrum with the same mean frequency, and can lie far from the usual one, which rests on the sound waves.", "The dispersion's lines are in the reciprocal axes of the conventional cell, and run from Γ up to the wave that doubles the primitive cell. A point with * is interpolated, which is least sure for the lowest branches, and can make a real mode imaginary. At ζ = 0 the longitudinal modes have their shift for that direction.", "The remaining notes are on the crystal's structure and ground state.", "A real form can lie above another if it is made at high pressure or temperature. DFT can also misrank two forms, as r²SCAN puts rutile above anatase, and hcp Co above bcc.", "The gap of a halide in r²SCAN+rVV10 is typically 25 to 35% too narrow, by our tests."], "caution": "The crystal's structure or ground state is in some doubt; see the notes after the results.", "values": {"has_imaginary_modes": false, "highest_frequency_cm-1": 233, "optical_frequencies_at_gamma_cm-1": [147, 147, 147, 189, 189, 189], "highest_longitudinal_frequency_at_gamma_cm-1": 233, "frequencies_at_zone_boundary_cm-1": {"L": [69, 69, 135, 164, 164, 167, 167, 172, 182], "X": [79, 84, 84, 106, 106, 155, 198, 198, 215]}, "dispersion_cm-1": {"(ζ, 0, 0)": {"ζ = 0": [0, 0, 0, 147, 147, 189, 189, 189, 233], "ζ = 1/4*": [22, 22, 58, 143, 143, 179, 191, 191, 231], "ζ = 1/2": [45, 45, 107, 134, 134, 151, 194, 194, 226], "ζ = 3/4*": [69, 69, 107, 118, 118, 142, 197, 197, 219], "ζ = 1": [79, 84, 84, 106, 106, 155, 198, 198, 215]}, "(ζ, ζ, 0)": {"ζ = 0": [0, 0, 0, 147, 147, 189, 189, 189, 233], "ζ = 1/4": [32, 46, 71, 141, 154, 181, 181, 190, 223], "ζ = 1/2": [70, 72, 117, 127, 156, 158, 173, 188, 208], "ζ = 3/4": [82, 86, 106, 122, 124, 139, 191, 193, 211], "ζ = 1": [79, 84, 84, 106, 106, 155, 198, 198, 215]}, "(ζ, ζ, ζ)": {"ζ = 0": [0, 0, 0, 147, 147, 189, 189, 189, 233], "ζ = 1/8*": [27, 27, 42, 148, 148, 187, 188, 188, 227], "ζ = 1/4*": [49, 49, 83, 151, 151, 180, 183, 183, 214], "ζ = 3/8*": [64, 64, 117, 157, 157, 174, 175, 175, 196], "ζ = 1/2": [69, 69, 135, 164, 164, 167, 167, 172, 182]}}, "density_of_states": {"bin_width_cm-1": 20, "percent_of_modes": [0, 1, 4, 11, 9, 9, 15, 13, 10, 17, 10, 1]}, "mean_frequency_cm-1": 140, "mean_frequency_by_element_cm-1": {"Sr": 108, "Cl": 155}, "debye_temperature_of_the_mean_frequency_K": 268, "widest_gap_cm-1": 0, "zero_point_energy_meV_per_atom": 26.0, "vibrational_free_energy_meV_per_atom": {"50 K": 25, "100 K": 21, "200 K": -1, "298 K": -35, "600 K": -181, "1000 K": -435}, "vibrational_entropy_J_per_K_mol_atoms": {"50 K": 4.3, "100 K": 13.6, "200 K": 27.9, "298 K": 37.3, "600 K": 54.3, "1000 K": 67.0}, "isochoric_heat_capacity_J_per_K_mol_atoms": {"50 K": 8.8, "100 K": 17.8, "200 K": 22.8, "298 K": 23.9, "600 K": 24.7, "1000 K": 24.8}, "isochoric_specific_heat_at_298_K_J_per_g_K": 0.453, "mean_on_site_force_constant_N_per_m": {"Sr": 70, "Cl": 54}, "rms_displacement_along_one_axis_at_298_K_Å": {"Sr": 0.115, "Cl": 0.124}, "rms_displacement_along_one_axis_at_0_K_Å": {"Sr": 0.046, "Cl": 0.059}}, "measured": ["The measured heat capacity is 25.2 J/(K·mol of atoms), at 298.15 K, from a thermochemical table (quoted by the CRC Handbook of Chemistry and Physics, 2000).", "The measured standard entropy is 38.3 J/(K·mol of atoms), at 298.15 K, from a thermochemical table (quoted by the CRC Handbook of Chemistry and Physics, 2000).", "A measured heat capacity is at constant pressure, and so tends to lie above one at constant volume. It also includes any share of the spins and of the conduction electrons.", "A measured entropy includes any share of the spins and of the conduction electrons, and what expansion adds, which a value at a fixed volume leaves out.", "Measured: Debye temperature 235.7 K (fluorite, 300 K, from elastic constants, from Hill average velocities, pulse ultrasonic elastic constants).", "Measured: heat capacity 26.4 J/(K·mol of atoms) (298 K).", "Measured: heat capacity 18.07 cal/(mol K) (α, 298 K).", "Measured: heat capacity 75.6 J/(mol K) (298.15 K, evaluated compilation).", "Measured: standard entropy 117.15 J/(mol K) (298 K).", "Measured: standard entropy 27.45 cal/(mol K), or 38.28 J/(K·mol of atoms) (CaF2 type, 298 K).", "Measured: standard entropy 117.2 J/(mol K) (298 K).", "Measured: zone-centre LO phonon 228 cm⁻¹ (fluorite, F1u mode, infrared).", "Measured: zone-centre LO phonon 223 cm⁻¹ (fluorite, single crystal, 300 K, infrared reflectivity)."], "structure": {"cell": {"a": 6.951}, "sites": [["Sr", "4a", 0, 0, 0], ["Cl", "8c", 0.25, 0.25, 0.25]], "relaxed_in": "r²SCAN+rVV10", "starting_structure": "a measured one from the Crystallography Open Database"}, "ground_state": {"method": "r²SCAN+rVV10", "program": "dft", "energy_above_hull_meV_per_atom": 9, "magnetic_order": "none"}, "notes_on_the_results": {"notes": ["The zone's boundary is listed only where a wave doubles the cell. The softest mode there has 80% of its kinetic energy on Sr and 20% on Cl, and moves the atoms mostly across the wavevector. Sr moves furthest.", "The spectrum has no gap wider than 6 cm⁻¹.", "The remaining notes are on the crystal's structure and ground state.", "The crystal lies 9 meV per atom above another structure of this formula, one built by analogy with a form of EuCl₂, in space group Pnma."]}, "run_times": {"this_property": ["r²SCAN+rVV10 single point, 10 runs: from 5 s (3 atoms, 128 k-points) to 18 s (12 atoms, 32 k-points) on 4 vCPUs (AMD EPYC), summing to 2.0 min.", "r²SCAN+rVV10 single point, 13 runs (24 atoms, 16 k-points): 9 to 14 s each on 16 vCPUs (AMD EPYC), summing to 2.2 min.", "r²SCAN DFPT permittivity and Born charges with their ground state (3 atoms, 5×5×5 k-mesh, further k-points of its own for the field's response): 10 s on 4 vCPUs (AMD EPYC).", "phonopy, phonon spectrum and thermal properties from given force constants (3 atoms): 2 s on 4 vCPUs (AMD EPYC).", "phonopy, phonon density of states from given force constants (3 atoms): 3 s on 4 vCPUs (AMD EPYC).", "phonopy, phonon dispersion from given force constants (3 atoms): 2 s on 4 vCPUs (AMD EPYC).", "Together these used 45 vCPU-minutes."]}}